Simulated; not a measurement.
{"formula": "Ra2ScIrO6", "space_group": "Fm-3m", "property": "magnetocrystalline anisotropy and orbital moments", "method": {"name": "r²SCAN with spin–orbit coupling, by second variation with a local stand-in for r²SCAN's exchange–correlation kernel in the spins' response", "program": "dft", "known_error": "On 20 ferromagnetic metals in our tests, given their measured structures and orders, it had the measured easy direction for 15 and the anisotropy constant within a factor of two for 10, but another order can reverse its sign."}, "notes": ["These values belong to the calculated collinear order, which may well not be the real one, and another order would have others.", "The finest k-mesh has 343 points, with 86 empty bands and a smearing of 0.1 eV.", "By its cubic symmetry the crystal has no anisotropy of second order.", "The remaining notes are on the crystal's structure and ground state.", "Nearly all the compounds of Ra from which the hull is built are copies of like elements' compounds, so a missing competing phase is likelier than usual.", "Without a U, r²SCAN can turn an insulating oxide or halide with moments into a metal.", "The magnetic orders were compared without spin–orbit coupling, which is strong on Ir, and can change which is lowest.", "r²SCAN can give a metal moments that are too large, or that the real one lacks, and can choose the wrong order."], "caution": "The crystal's structure or ground state is in some doubt; see the notes after the results.", "structure": {"cell": {"a": 8.246}, "sites": [["Ra", "8c", 0.25, 0.25, 0.25], ["Sc", "4a", 0, 0, 0], ["Ir", "4b", 0.5, 0.5, 0.5], ["O", "24e", 0.2584, 0, 0]], "relaxed_in": "r²SCAN", "starting_structure": "a guess, made by putting other elements into another crystal's structure, with its cell estimated from like compounds, by learned potentials and a fit to DFT's volumes"}, "values": {"anisotropy_constant_MJ_per_m3": null}, "ground_state": {"method": "r²SCAN", "program": "dft", "energy_above_hull_meV_per_atom": 0, "magnetic_order": "ferromagnetic"}, "notes_on_the_results": {"notes": ["None of the figures below is given as a value, since it is an oxide or a halide that comes out as a metal, which is often false and then spoils the anisotropy.", "Spin–orbit coupling is added to the collinear state by second variation. In r²SCAN the spin moments within atomic spheres are Ir 0.81, O 0.14 μB. The net spin moment gives μ₀M = 0.17 T.", "Orbital moments within atomic spheres, in second variation, with the spins along a, and positive where parallel to the atom's spin: Sc −0.005; Ir 0.167; O 0.016 μB.", "The remaining notes are on the crystal's structure and ground state.", "The Ir ions lie on a symmetry axis and, by a rough count from the net moment, may have their d level partly filled. Uniform strains that split it led to no clearly lower state, but no run started from a Jahn–Teller distortion that alternates from ion to ion. So r²SCAN could have missed a gap that needs such a distortion, or an order of the orbitals or charges.", "By the formula's charges, its Ir has four 5d electrons, and in an octahedron spin–orbit coupling usually leaves such an ion with no moment (J = 0). So the real crystal may well have no moments on Ir, and no order of them. In our tests K₂OsBr₆ and Ba₂YIrO₆ kept their moments even with the coupling, though both are really non-magnetic (Warzanowski et al., doi:10.1103/PhysRevB.108.125120, 2023; and Hammerath et al., arXiv:1707.06027, 2017)."]}, "run_times": {"this_property": ["r²SCAN single point with force-theorem magnetic anisotropy (10 atoms, 7×7×7 k-mesh, spin-polarised): 67 s on 4 vCPUs (Intel Xeon)."]}}